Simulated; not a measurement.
{"formula": "W3Mn", "space_group": "Pm-3n", "property": "altermagnetism and spin splitting", "method": {"name": "r²SCAN", "program": "dft", "known_error": "Its classing of a given order agreed with a second analysis for all 137 antiferromagnets in our tests, so it is as sure as the calculated order and structure."}, "notes": ["In the calculated order, spins are opposed in half of the Mn–Mn pairs at 4.29 Å and in all at 4.95 Å. The real crystal's pattern can be another.", "The values leave out spin–orbit coupling.", "The remaining notes are on the crystal's structure and ground state.", "r²SCAN can give a metal moments that are too large, or that the real one lacks, and can choose the wrong order."], "values": {"is_altermagnet": false, "largest_spin_moment_within_a_sphere_μB": 2.86, "best_other_order_less_best_altermagnet_meV_per_magnetic_atom": -53}, "structure": {"cell": {"a": 4.949}, "sites": [["W", "6c", 0.25, 0, 0.5], ["Mn", "2a", 0, 0, 0]], "relaxed_in": "r²SCAN", "starting_structure": "a calculated one from the Alexandria database"}, "ground_state": {"method": "r²SCAN", "program": "dft", "energy_above_hull_meV_per_atom": 139, "magnetic_order": "antiferromagnetic"}, "notes_on_the_results": {"notes": ["It isn't an altermagnet, since a translation takes one spin's atoms to the other's, which makes the two spins' bands the same at every k-point. Of the orders that were searched, the best altermagnet lies 53 meV per Mn higher. That compares the best order of each sort on the structure and k-points of the search's rougher runs, and so leaves out what each gains by relaxing."]}}